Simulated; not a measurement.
{"formula": "GaAs", "space_group": "F-43m", "property": "point defect", "of": {"defect": "interstitial O"}, "method": {"name": "r²SCAN supercell at one k-point, searched from several starting structures in PBEsol, corrected for its size, and set against HSE06's band edges, with the energies of the states that are stable or nearly so from a larger supercell of 128 atoms", "program": "VASP 6.6.1, with our DFT code for the band edges and the permittivity, and pydefect 0.10.1 for the correction", "known_error": "This sort of defect wasn't checked systematically, but donors' levels deeper than 0.1 eV were 0.4 eV from measured ones on average, and anion vacancies' 0.6 eV; formation energies were 0.5 eV off for Schottky and Frenkel pairs, nearly all in halides, and a like calculation of neutral oxygen vacancies was 0.8 eV off; those tests had no larger supercell."}, "notes": ["Charges from 0 to −2 were calculated, in a supercell of 54 atoms whose images lie 12.0 Å apart. There, at one mean-value k-point, away from Γ, VASP relaxed eleven defect structures with PBEsol, and then, with r²SCAN, the best at each charge that the defect held. A relaxation stops, often at its first step in the second functional, once it is predicted to gain under 4 meV more in the first or 8 meV in the second, and that gain is counted. One that runs out of steps may have up to 50 meV left. The size correction (after Kumagai and Oba) uses a static permittivity of 13.6.", "O₂ is taken as no richer than at 1000 K and 1 bar, and all else is at 0 K.", "Only its likeliest places were calculated, so a lower one may have been missed. Only the nearest neighbours are listed, so longer bonds may be left out."], "caution": "Some of these results are doubtful; see the notes after them.", "values": {"host_band_gap_eV": 1.35, "stable_charges": [0, -2], "further_charges_may_be_stable": true, "transition_levels": [{"charges": "0/-2", "above_valence_band_eV": 1.1, "below_conduction_band_eV": 0.25}], "formation_energy_with_fermi_level_at_valence_band_top_eV": {"0": 2.06, "-2": 4.26}, "formation_energy_with_fermi_level_in_mid_gap_eV": 2.06, "growth_for_these_energies": {"favours_the_defect": "most", "chemical_potentials_from_elements_at_0_K_eV": {"O": -2.87}, "in_equilibrium_with": ["elemental As", "solid Ga₂O₃ from the Materials Project"]}}, "structure": {"cell": {"a": 5.666}, "sites": [["Ga", "4a", 0, 0, 0], ["As", "4c", 0.25, 0.25, 0.25]], "relaxed_in": "r²SCAN", "starting_structure": "a measured one from the Crystallography Open Database"}, "ground_state": {"method": "r²SCAN", "program": "our DFT code", "energy_above_hull_meV_per_atom": 0, "magnetic_order": "none"}, "notes_on_the_results": {"notes": ["Aligned by the mean electrostatic potential, HSE06's valence-band top lies 0.16 eV below r²SCAN's, and its conduction-band bottom 0.25 eV above r²SCAN's, whose gap is 0.94 eV with the supercell's settings. Unless it is said below, a deep level stays put while those edges move, so its depth changes by that edge's shift.", "With r²SCAN, VASP also relaxed the states that are stable or nearly so in a larger supercell, of 128 atoms whose images lie 16.0 Å apart, and corrected them likewise. That changed their energies by +0.36 eV at 0 and −0.10 eV at −2. The results include those changes, while the structures and any other state's energy are the first cell's. Counting from the valence-band top, the first cell alone gave (0/−2) at 1.33 eV. A still larger cell might move (0/−2) and the formation energy by up to as much again, either way.", "The level (0/−2) takes more than one electron at once, and there the charge −1 lies at most 0.25 eV higher (which is what a free electron adds to the charge of 0), so the size of any negative U isn't known.", "At a charge of −2, it has 4 Ga at 2.08 Å. At a charge of 0, it has 1 As at 1.79 Å and 1 Ga at 1.83 Å.", "From its element at 0 K, whatever else that would form, it costs 2.87 eV less.", "No run was made at a positive charge, since the search stops where PBEsol shows no level of the defect's own for more holes, so such a state isn't ruled out. That near the conduction-band bottom, and at so high a charge, (0/−2) may not lie in the gap at all, given the error of the correction for the cell's size.", "The functionals r²SCAN, HSE06 and DD-RSH-CAM agree that this defect can turn negative (an acceptor level), and that it is stable at a charge of 0 and −2. A level counts here however deep it is, and needn't dope the crystal. Further charges may be stable in each. The one level that can be compared is (0/−2): r²SCAN, HSE06 and DD-RSH-CAM put it 81%, 96% and 85% of the way up their gaps, and differ by 15% of the gap. These results aren't independent: each hybrid starts from r²SCAN's structures and spins and tries no other charge, and r²SCAN takes HSE06's band edges.", "Across a series of dopants between the atoms in this crystal, r²SCAN, HSE06 and DD-RSH-CAM mostly agree on the trend of the levels that all three give as values. Among 16 dopants, 66 pairs of those levels have the same charges and lie at least 5% of the gap apart in some functional, and all three put 65 of these pairs in the same order. That leaves out any level that one of them doesn't settle, on which they may agree less. On whether a dopant can turn positive, negative, both or neither anywhere in the gap, they agree for 18 of the 18 whose stable charges all three give.", "The remaining notes are on the crystal's structure and ground state.", "At its size, the gap in r²SCAN is typically 20 to 40% too narrow, by our tests, and can be under half the real one."]}, "run_times": {"this_property": ["Our DFT code, r²SCAN single point (2 atoms, 6×6×6 k-mesh): 3 s on 4 vCPUs (AMD EPYC).", "Our DFT code, HSE06 single point with band energies (2 atoms, 7×7×7 k-mesh, bands at 1 k-point): 8 s on 16 vCPUs (AMD EPYC).", "Our DFT code, r²SCAN single point with band energies (2 atoms, 7×7×7 k-mesh, bands at 4 k-points): 4 s on 4 vCPUs (AMD EPYC).", "Our DFT code, r²SCAN DFPT Γ-point phonons, permittivity and Born charges with their ground state (2 atoms, 8×8×8 k-mesh, further k-points of its own for the field's response): 16 s on 4 vCPUs (Intel Xeon).", "pydefect, finite-size charge corrections, 10 runs: 2 to 3 s each on 4 vCPUs (AMD EPYC), summing to 26 s.", "Its runs, timed or not, include those on the perfect crystal, and any on an element, but not those behind its hull of competing phases."]}}